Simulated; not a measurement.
{"formula": "La3Mg", "space_group": "I4/mmm", "property": "orbital make-up of the electronic states", "method": {"name": "r²SCAN, with Löwdin's projections of the states", "program": "our DFT code", "known_error": "In our tests on 61 crystals, our DFT code and VASP agreed within 0.05 eV on a centre and 1 point on a share nine times in ten, but another choice of orbitals often changes a share by 10 to 60% of itself, and typically moves a centre by 0.1 eV, or by 0.3 for an early metal's d and 0.7 for a metal's p."}, "notes": ["Our DFT code projects the states on free atoms' orbitals, made orthogonal by Löwdin's method, and our own script averages over energy, so counts and shares are approximate.", "A shell's centre is the mean energy of the middle 80% of its filled states, over all its element's atoms, and its marks are the means around their 10% and 90% points. Its count includes its share of the bonds, so a formally empty shell has one too.", "Energies are from the Fermi level, and states are counted down to −12 eV, or −17 for La 5d. A shell may have gaps between its marks, so its centre is a mean and needn't be a level. Weight in a distant band can pull a mark far out, and the centre too.", "Densities of states are of both spins, and are converged to about 5%, except beside narrow peaks and in dips. Those at the Fermi level are averaged over about 0.1 eV, so beside a steep edge they take in its tail.", "The rest of the states lies in shells that aren't named, such as most elements' outer s, or in no orbital, as between the atoms. Most metals' empty p shells aren't projected on, so their neighbours' counts and shares take in part of that weight.", "The d shell of La is wide enough to take in part of the neighbours' states, so its weight in the filled states and at the Fermi level can be too high.", "The f shell of La is empty in the free atom, so its count is mixed in from other states, and its weight in the filled states and at the Fermi level depends much on the projection."], "structure": {"cell": {"a": 5.063, "c": 10.436}, "sites": [["La", "2a", 0, 0, 0], ["La", "4d", 0, 0.5, 0.25], ["Mg", "2b", 0, 0, 0.5]], "relaxed_in": "r²SCAN", "starting_structure": "a calculated one from the Alexandria database"}, "values": {"filled_shells": {"La 5d": {"electrons_per_atom": 2.5, "centre_eV": -0.87, "lower_mark_eV": -2.3, "upper_mark_eV": -0.2}, "La 4f": {"electrons_per_atom": 0.1, "centre_eV": -0.58, "lower_mark_eV": -1.6, "upper_mark_eV": -0.1}}, "states_at_the_fermi_level_per_eV_per_atom": 1.18, "mean_states_per_eV_per_atom_in_ranges_from_the_fermi_level": {"−1.5 to 0 eV": 1.31, "−0.3 to 0 eV": 1.14, "0 to 0.3 eV": 1.36, "0 to 1.5 eV": 1.45}, "shares_at_the_fermi_level_percent": {"La 5d": 80, "La 4f": 7, "the rest": 12}, "states_at_the_fermi_level_per_eV_per_atom_of_its_element": {"La 5d": 1.27, "La 4f": 0.11}}, "ground_state": {"method": "r²SCAN", "program": "our DFT code", "energy_above_hull_meV_per_atom": 34, "magnetic_order": "none"}, "notes_on_the_results": {"notes": ["Within 1.5 eV of the Fermi level the density of states, per eV and atom and averaged over about 0.1 eV, is highest (2.08) at +1.10 eV. Within 1.5 eV of the Fermi level it is lowest (0.60) at −1.30 eV.", "The remaining notes are on the crystal's structure and ground state.", "Another structure of this formula, one built by analogy with a form of Tb₃Mg, in space group P4/mmm, lies 29 meV per atom below the crystal."]}, "run_times": {"this_property": ["Our DFT code, r²SCAN single point with density of states (4 atoms, 8×8×8 k-mesh, 15×15×15 k-mesh for the density of states): 49 s on 4 vCPUs (Intel Xeon)."]}}